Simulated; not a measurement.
{"formula": "Mg3As2", "space_group": "Ia-3", "property": "point defect", "of": {"defect": "O on As's site", "site": ["As", "24d", 0.2722, 0, 0.25]}, "method": {"name": "r²SCAN supercell at one k-point, searched from several starting structures in PBEsol, corrected for its size, and set against HSE06's band edges", "program": "VASP 6.6.1, with our DFT code for the band edges and the permittivity, and pydefect 0.10.1 for the correction"}, "notes": ["Charges from +1 to −1 were calculated, in a supercell of 80 atoms whose images lie 12.4 Å apart. There, at one mean-value k-point, away from Γ, VASP relaxed twelve defect structures with PBEsol, and then, with r²SCAN, the best at each charge that the defect held. A relaxation stops, often at its first step in the second functional, once it is predicted to gain under 4 meV more in the first or 8 meV in the second, and that gain is counted. One that runs out of steps may have up to 50 meV left. The size correction (after Kumagai and Oba) uses a static permittivity of 11.7. Of two sites it is on the one that is lowest at a charge of +1, by 0.60 eV in PBEsol. Its other charges were started only there, and on another site its levels may differ.", "Aligned by the mean electrostatic potential, HSE06's valence-band top lies 0.24 eV below r²SCAN's, and its conduction-band bottom 0.03 eV below r²SCAN's, whose gap is 1.85 eV with the supercell's settings. Unless it is said below, a deep level stays put while those edges move, so its depth changes by that edge's shift.", "O₂ is taken as no richer than at 1000 K and 1 bar, and all else is at 0 K.", "The remaining notes are on the crystal's structure and ground state.", "The gap in r²SCAN is typically 20 to 30% too narrow, by our tests."], "caution": "Some of these results are doubtful; see the notes after them.", "values": {"host_band_gap_eV": 2.05, "stable_charges": [1, 0, -1], "transition_levels": [{"charges": "+1/0", "above_valence_band_eV": 1.59, "below_conduction_band_eV": 0.46}, {"charges": "0/-1", "above_valence_band_eV": 1.81, "below_conduction_band_eV": 0.24}], "formation_energy_with_fermi_level_at_valence_band_top_eV": {"+1": 0.97, "0": 2.56, "-1": 4.37}, "formation_energy_with_fermi_level_in_mid_gap_eV": 2.0, "growth_for_these_energies": {"favours_the_defect": "most", "chemical_potentials_from_elements_at_0_K_eV": {"O": -5.95, "As": -1.99}, "in_equilibrium_with": ["elemental Mg", "solid MgO from the Materials Project"]}, "unpaired_electrons": {"+1": 0, "0": 1, "-1": 0}, "capture_of_a_carrier": {"charge_before": 0, "captures": "hole", "zero_phonon_line_eV": 1.59, "relaxation_energy_eV": 0.61, "mean_phonon_energy_meV": 31, "huang_rhys_factor": 19.6, "classical_barrier_to_nonradiative_capture_eV": 0.38, "emission_peak_if_radiative_eV": 0.97, "emission_width_at_300_K_eV": 0.44}}, "structure": {"cell": {"a": 12.362}, "sites": [["Mg", "48e", 0.105, 0.1357, 0.6295], ["As", "8a", 0, 0, 0], ["As", "24d", 0.2722, 0, 0.25]], "relaxed_in": "r²SCAN", "starting_structure": "a calculated one from the Materials Project"}, "ground_state": {"method": "r²SCAN", "program": "our DFT code", "energy_above_hull_meV_per_atom": 0, "magnetic_order": "none"}, "notes_on_the_results": {"notes": ["At a charge of +1, it has 4 Mg at 2.09 to 2.16 Å, where As had 6 Mg at 2.61 to 2.71 Å (of which 2 Mg are now 3.59 Å away), and 4 Mg atoms have moved 0.6 to 0.7 Å off their sites. At a charge of 0, with one unpaired electron and 53% of the atoms' spin on one O, one Mg and one As, it has 4 Mg at 2.03 to 2.09 Å, where As had 6 Mg at 2.61 to 2.71 Å (of which 2 Mg are now 3.50 to 3.71 Å away), and lies 0.9 Å off the site. At a charge of −1, it has 4 Mg at 1.97 to 2.04 Å, where As had 6 Mg at 2.61 to 2.71 Å (of which 2 Mg are now 3.49 to 3.75 Å away), and lies 1.1 Å off the site, and 2 Mg atoms have moved 0.7 to 0.8 Å towards the defect's site.", "At a charge of 0 the defect can capture a hole from the valence-band top, which frees 1.59 eV. The atoms then move, by 6.8 amu^½ Å in mass-weighted distance, and give 0.61 eV to phonons, so the emission peaks at 0.97 eV. Of that relaxation, 0.10 eV is the correction for the cell's size, mostly for the ions' polarisation beyond it. The motion and its forces are only those within the cell. By the forces that set off that motion, the phonons' mean energy is 31 meV, and so the Huang–Rhys factor is 20. That makes the band 0.33 eV wide at half its height in the cold, and 0.44 eV at 300 K. The two states' parabolas cross 0.38 eV up, which is the classical barrier to capture without light. Any error in HSE06's gap passes into these energies. Stiff modes rule the phonons' mean energy, so the Huang–Rhys factor is a lower bound. In our tests in GaN, this method's emission peaks were 0.15 to 0.9 eV too low.", "The charge 0 is stable by only 0.11 eV, which is within this method's error, so it may not be stable at all. Only the nearest neighbours are listed, so longer bonds may be left out."], "on_the_method": {"known_error": "Twenty donors' levels were 0.15 eV from measured ones on average, but the seven deeper than 0.1 eV were 0.4 off and the worst 1.4; formation energies were 0.5 eV off for Schottky and Frenkel pairs, nearly all in halides, and a like calculation of neutral oxygen vacancies was 0.8 eV off."}}, "run_times": {"this_property": ["Our DFT code, r²SCAN single point (40 atoms, 3×3×3 k-mesh): 24 s on 4 vCPUs (Intel Xeon).", "Our DFT code, HSE06 single point (40 atoms, 2×2×2 k-mesh): 64 s on 32 vCPUs (Intel Xeon).", "Our DFT code, r²SCAN single point with band energies (40 atoms, 3×3×3 k-mesh, bands at 4 k-points): 10 s on 16 vCPUs (Intel Xeon).", "Our DFT code, r²SCAN DFPT Γ-point phonons, permittivity and Born charges with their ground state (40 atoms, 3×3×3 k-mesh, further k-points of its own for the field's response): 2.6 min on 16 vCPUs (AMD EPYC).", "pydefect, finite-size charge corrections, 13 runs: 2 to 3 s each on 4 vCPUs, summing to 33 s.", "Its runs, timed or not, include those on the perfect crystal, and any on an element, but not those behind its hull of competing phases."]}}